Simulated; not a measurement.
{"formula": "Na6O(SO4)2", "space_group": "Fm-3m", "property": "Raman spectrum", "method": {"name": "harmonic modes at Γ, from force constants, Born charges and Raman tensors by perturbation theory in r²SCAN, with Placzek's formula for a powder's areas at 532 nm and 300 K, off resonance", "program": "The DFT code, with our own scripts for the modes, their symmetries and their areas", "known_error": "In our tests on 40 insulators, half of 110 measured Raman lines were met within 1.4%, and nine in ten within 7%; the line of largest area was the one that is measured strongest in 8 of 10 crystals (whose spectra we took from memory), and no efficiency was set against a measured one."}, "notes": ["Strongest means of largest area. Widths aren't calculated, and a narrow line may stand taller.", "Only a few kinds of bond are examined in naming a mode's motion, so it may also stretch others.", "The remaining notes are on the crystal's structure and ground state.", "The gap in r²SCAN is typically 20 to 30% too narrow, by our tests."], "values": {"lines_allowed_by_symmetry": 8, "strongest_line_cm-1": 989, "strongest_line_percent_of_area": 53, "strongest_line_efficiency_1e-9_per_cm_per_sr": 48, "total_efficiency_1e-9_per_cm_per_sr": 91, "lines": [{"frequency_cm-1": 138, "symmetry": "T2g", "area_percent_of_strongest": 1, "kinetic_energy_and_motion": "O 51%, S 31%, Na 17%; shifts SO₄ groups"}, {"frequency_cm-1": 200, "symmetry": "Eg", "area_percent_of_strongest": 9, "kinetic_energy_and_motion": "Na 100%"}, {"frequency_cm-1": 230, "symmetry": "T2g", "area_percent_of_strongest": "<1", "kinetic_energy_and_motion": "Na 82%"}, {"frequency_cm-1": 291, "symmetry": "A1g", "area_percent_of_strongest": 30, "kinetic_energy_and_motion": "Na 100%"}, {"frequency_cm-1": 477, "symmetry": "Eg", "area_percent_of_strongest": 21, "kinetic_energy_and_motion": "O 100%; bends SO₄ groups"}, {"frequency_cm-1": 618, "symmetry": "T2g", "area_percent_of_strongest": 1, "kinetic_energy_and_motion": "O 80%, S 20%; bends SO₄ groups"}, {"frequency_cm-1": 989, "symmetry": "A1g", "area_percent_of_strongest": 100, "kinetic_energy_and_motion": "O 100%; stretches S–O symmetrically"}, {"frequency_cm-1": 1116, "symmetry": "T2g", "area_percent_of_strongest": 27, "kinetic_energy_and_motion": "O 55%, S 45%; stretches S–O antisymmetrically"}], "optical_modes_by_where_symmetry_allows_them": {"Raman": "2A1g + 2Eg + 4T2g", "infrared": "5T1u", "neither Raman nor infrared": "A2u + Eu + 2T1g + 2T2u"}, "mean_electronic_permittivity": 2.24}, "structure": {"cell": {"a": 9.627}, "sites": [["Na", "24e", 0.2367, 0, 0], ["S", "8c", 0.25, 0.25, 0.25], ["O", "4a", 0, 0, 0], ["O", "32f", 0.3389, 0.3389, 0.3389]], "relaxed_in": "r²SCAN", "starting_structure": "a calculated one from the Materials Project"}, "ground_state": {"method": "r²SCAN", "program": "dft", "energy_above_hull_meV_per_atom": 0, "magnetic_order": "none"}, "notes_on_the_results": {"notes": ["In the vibration at 989 cm⁻¹, with the largest move of an atom taken as 0.1 Å, the first-order changes of length include +0.10 Å for S–O (1.48 Å long) and −0.05 to 0.00 Å for Na–O (2.28 to 2.40 Å long, and changing most at 2.40).", "For the three strongest lines, the sites with at least 15% of the kinetic energy are: O2 (100%) in the A1g line at 989 cm⁻¹; Na (100%) in the A1g line at 291 cm⁻¹; O2 (55%) and S (45%) in the T2g line at 1116 cm⁻¹. An element's sites are numbered in the structure's order.", "A separate calculation of its harmonic spectrum, by frozen waves, found no imaginary mode at its own wavevectors."]}, "run_times": {"this_property": ["r²SCAN DFPT Γ-point phonons, permittivity and Born charges with their ground state (17 atoms, 4×4×4 k-mesh, further k-points of its own for the field's response): 23 s on 16 vCPUs (AMD EPYC).", "r²SCAN DFPT Raman tensors and χ⁽²⁾ with their ground state (17 atoms, 3×3×3 k-mesh, further k-points of its own for the field's response): 11 s on 16 vCPUs (AMD EPYC).", "Together these used 9.1 vCPU-minutes."]}}